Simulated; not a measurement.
{"formula": "Tl2LaCeSe4", "space_group": "P2/m", "property": "Bader charges", "method": {"name": "r²SCAN+rVV10, with Bader's analysis of the density", "program": "our DFT code", "known_error": "In our tests on over 100 crystals, our DFT code's and VASP's mean charges of an element differed by 0.01 e in the median, and by about 0.3 e at most, in perchlorates, where our DFT code's match a calculation with all the electrons."}, "notes": ["A Bader charge is not an oxidation state: in a salt it's usually smaller, and in an alloy it also counts how the atoms share the space.", "Our own script averages the atoms' charges, and gives any maximum of the density on a bond between two like atoms of a non-metal or metalloid to those atoms.", "The values leave out spin–orbit coupling.", "The remaining notes are on the crystal's structure and ground state.", "r²SCAN leaves the 4f electron of trivalent Ce at the Fermi level, which can make an insulator a metal. A partly filled 4f shell has several states in r²SCAN, and a calculation can end in one that is up to 0.1 eV per atom above the lowest.", "The ground state leaves out spin–orbit coupling, which may narrow or close its gap.", "r²SCAN+rVV10 can choose the wrong magnetic order, or give one to a crystal that really has none."], "caution": "The crystal's structure or ground state is in some doubt; see the notes after the results.", "structure": {"cell": {"a": 7.555, "b": 4.362, "c": 8.016, "beta": 108.31}, "sites": [["Tl", "1a", 0, 0, 0], ["Tl", "1e", 0.5, 0.5, 0], ["La", "1f", 0, 0.5, 0.5], ["Ce", "1g", 0.5, 0, 0.5], ["Se", "2m", 0.2406, 0, 0.7144], ["Se", "2n", 0.2646, 0.5, 0.2866]], "relaxed_in": "r²SCAN+rVV10", "starting_structure": "a calculated one from the Alexandria database"}, "values": {"mean_charges_e": {"Tl": 0.56, "La": 1.83, "Ce": 1.79, "Se": -1.19}, "mean_basin_volumes_Å3": {"Tl": 32.0, "La": 22.2, "Ce": 21.6, "Se": 35.7}}, "ground_state": {"method": "r²SCAN+rVV10", "program": "our DFT code", "energy_above_hull_meV_per_atom": 0, "magnetic_order": "ferromagnetic", "kind_of_order_is_decided_in_this_method": false}, "notes_on_the_results": {"notes": ["The remaining notes are on the crystal's structure and ground state.", "The magnetic order is undecided, since the lowest states are too close to rank with confidence.", "The magnetic order is in doubt, since the runs that ranked the orders may have filled the orbitals differently.", "Beside the open 4f shell of trivalent Ce, the gap in r²SCAN+rVV10 usually opens at the 4f levels, and one of this size was typically a third of HSE06's in our tests."]}, "run_times": {"this_property": ["Our DFT code, r²SCAN+rVV10 single point with Bader charges (8 atoms, 144 k-points, spin-polarised): 72 s on 16 vCPUs (Intel Xeon)."]}}